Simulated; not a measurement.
{"formula": "Zn5Ga12Al2", "space_group": "C2/m", "property": "Bader charges", "method": {"name": "r²SCAN, with Bader's analysis of the density", "program": "our DFT code", "known_error": "In our tests on over 100 crystals, our DFT code's and VASP's mean charges of an element differed by 0.01 e in the median, and by about 0.3 e at most, in perchlorates, where our DFT code's match a calculation with all the electrons."}, "notes": ["Sites are numbered by element in the order of the structure's list, and are given only where an element's atoms differ by 0.05 e or more.", "A Bader charge is not an oxidation state: in a salt it's usually smaller, and in an alloy it also counts how the atoms share the space.", "Our own script averages the atoms' charges, and gives any maximum of the density on a bond between two like atoms of a non-metal or metalloid to those atoms.", "Electrons between the atoms, as in an electride, count as an atom's unless the density has a maximum there."], "values": {"mean_charges_e": {"Zn": -0.1, "Ga": -0.12, "Al": 0.96}, "charges_of_unlike_sites_e": {"Zn1": 0.09, "Zn2": 0.04, "Zn3": -0.34, "Ga1": -0.53, "Ga2": 0.03, "Ga3": -0.02, "Ga4": -0.09}, "mean_basin_volumes_Å3": {"Zn": 16.6, "Ga": 19.7, "Al": 14.1}}, "structure": {"cell": {"a": 15.731, "b": 6.079, "c": 8.456, "beta": 120.52}, "sites": [["Zn", "2a", 0, 0, 0], ["Zn", "4i", 0.3392, 0, 0.946], ["Zn", "4i", 0.3517, 0, 0.4809], ["Ga", "4i", 0.0535, 0, 0.7783], ["Ga", "4i", 0.4762, 0, 0.8233], ["Ga", "8j", 0.1785, 0.2115, 0.3112], ["Ga", "8j", 0.1902, 0.2726, 0.8141], ["Al", "4h", 0, 0.2625, 0.5]], "relaxed_in": "r²SCAN", "starting_structure": "a calculated one from the Alexandria database"}, "ground_state": {"method": "r²SCAN", "program": "our DFT code", "energy_above_hull_meV_per_atom": 108, "magnetic_order": "none"}, "run_times": {"this_property": ["Our DFT code, r²SCAN single point with Bader charges (19 atoms, 256 k-points): 21 s on 16 vCPUs (AMD EPYC)."]}}